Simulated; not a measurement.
{"property": "adsorption energy beyond DFT", "adsorbate": "NH3", "adsorbate_name": "ammonia", "adsorbate_formula": "H3N", "surface": "θ-TaN(0001), with a full layer of NH in the places of the next N", "series": ["Adsorption of the hydrides of C, N, O and F on θ-TaN(0001), with a full layer of NH in the places of the next N, changing the element", "Adsorption of the hydrides of group 15 on θ-TaN(0001), with a full layer of NH in the places of the next N, changing the element", "Adsorption of NHx on θ-TaN(0001), with a full layer of NH in the places of the next N, changing the number of H", "Adsorption of NH3 on NHx-ended nitrides, changing the nitride"], "definition": "The energy of the slab with one adsorbate, less those of the relaxed clean slab and the free adsorbate, so that a negative one means binding. It has no zero-point, thermal or spin–orbit term.", "slab": "The slab was cut from the bulk crystal, with 7 atomic layers, and Ta outermost on both sides. The lowest 3 are held at the bulk's places. Its cell has 48 Ta, 48 N and 12 H, and one adsorbate on one side, which is 1.12 per nm².", "structures": "A value beyond DFT is from single points on r²SCAN+rVV10's lattice and structures, and not at its own minimum. The structure with the adsorbate is the lowest found in which it stays whole, from poses that learned potentials proposed. No atom of it is within bonding distance of the surface. It accepts 1 hydrogen bond.", "methods": {"RPA": "Exact exchange and the RPA's correlation on PBEsol's orbitals, with PAW, cutoffs of 570 eV for the orbitals and 200 eV for the response, and the DFT code's own corrections for that cutoff and for the mesh. It takes the whole slab, without spin, in a cell 26 Å high, with a shifted 2×2 mesh, and the free adsorbate in a box. The slab has Fermi–Dirac smearing of 0.1 eV.", "the functionals": "Plane-wave PAW DFT, with a dipole correction and Gaussian smearing of 0.2 eV, extrapolated to none. r²SCAN+rVV10 relaxed the slabs at a cutoff of 570 eV with a shifted 2×2 mesh, and their energies are single points with a shifted 3×3 mesh. rev-vdW-DF2 and vdW-DF2 each relaxed the lowest structure and its references again, with no search of its own (so a looser form may be lower in it) and with the slab scaled to its own lattice, at 510 eV (570 for vdW-DF2). The free adsorbate is in a box, at Γ with 0.01 eV of smearing. The DFT code's cutoffs are the middle of a smooth edge, and its single points have its search for lower electronic states. The slab's runs have no spin."}, "known_errors": {"beyond DFT": "This sort of face and adsorbate is unchecked against measurements. In tests of convergence alone, a finer mesh or a higher response cutoff moved the RPA by 0.01 eV (1%) on average.", "the functionals": "This sort of face wasn't checked against measurements. On others r²SCAN+rVV10 mostly bound small adsorbates too strongly, with mean errors of 23% for atoms, radicals and CO on bare metals, 31% for other molecules there and 41% on bare conducting compounds. Against the RPA on its own structures, on Cu, Ru, Mo and TiN, r²SCAN+rVV10 bound molecules more strongly by 0.42 eV on average (44%, in 38 cases), and atoms and radicals by 0.45 eV (12%, in 17). rev-vdW-DF2 did so by 21% and 13%. In 70 random cases, two searches that were at least as thorough as this one differed by over 0.05 eV in five (by up to 1.2 eV, or about 50%), and in a sixth only one of them found a minimum with the molecule whole. So a lower structure is missed in a few per cent or more. In 25 cases, 1.3 to 2 times the area moved the energy by 0.02 eV on average (1%), and 0.19 at most. On ten metallic faces two more held layers moved CO's and O's energies by 0.06 eV on average (2%), and by 0.13 at most."}, "notes": ["θ-TaN has the structure of WC, and isn't the usual hexagonal phase, ε. Barrier films are mostly cubic or amorphous. The full, ordered layer is an idealised ending."], "adsorption_energy_eV": {"RPA": -0.15, "r²SCAN+rVV10": -0.23, "rev-vdW-DF2": -0.19, "vdW-DF2": -0.2}, "agreement": "All the methods agree on the sign.", "structure": {"about": "In Å, from the slab's nearest atom, with z along the outward normal.", "cell_ang": [[10.15, 0.0, 0.0], [-5.075, 8.79, 0.0], [0.0, 0.0, 28.0]], "adsorbate": ["N 0.63 -1.82 1.88", "H -0.31 -1.45 2.03", "H 1.24 -1.34 2.53", "H 0.89 -1.53 0.94"], "nearest_atoms_of_the_slab": ["H 0.00 0.00 0.00", "H 0.05 -3.12 0.00", "H 2.70 -1.60 0.00", "N 0.04 -0.10 -1.01", "N 2.59 -1.57 -1.01", "N 0.04 -3.05 -1.01", "H -2.51 -1.57 0.01", "H 2.59 1.38 0.01", "H 2.57 -4.49 0.00", "Ta 1.73 -0.11 -2.23", "Ta -0.80 -1.58 -2.23", "Ta 1.73 -3.04 -2.24", "N -2.50 -1.57 -1.01", "N 2.58 1.36 -1.01"]}, "run_times": ["the RPA on PBEsol's orbitals, in the DFT code, 2 runs (108 to 112 atoms): 184 to 187 s each on one H200.", "the RPA on PBEsol's orbitals, for the free adsorbate, in the DFT code (4 atoms): 13 s on one H100."]}